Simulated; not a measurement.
{"material": "amorphous Al₆₀La₂₄Ca₁₆ oxide", "nominal_atomic_percent": {"Al": 24.79, "Ca": 6.61, "La": 9.92, "O": 58.68}, "how_its_cells_were_made": "The learned potential PET-MAD-S 1.6 cooled 6 melts of about 101 atoms (starting temperature 3200 to 3900 K) at 70 to 86 K/ps, with its pressure corrected to DFT's, to 45% of their starting temperature, and then to 300 K in a few ps. VASP, in r²SCAN+rVV10 without spin, then relaxed each glass's atoms and volume at 0 K. Springs kept the hot anions from pairing. So fast a quench leaves more disorder than a real glass has, and the composition may really crystallise or unmix.", "cell": "Number 6 of 6. One cell's values scatter about the glass's.", "atoms_in_the_cell": {"Al": 26, "Ca": 7, "La": 10, "O": 61}, "structure": {"method": "A learned potential's quench, last relaxed in r²SCAN+rVV10 by our DFT code.", "cubic_cell_side_angstrom": 11.301, "positions_angstrom": {"Al": [[1.76, 2.37, 4.58], [5.37, 6.97, 4.56], [9.62, 9.08, 4.56], [7.01, 8.41, 9.15], [6.89, 9.33, 3.38], [8.67, 10.69, 10.02], [4.03, 2.27, 2.33], [3.25, 5.1, 6.11], [2.45, 0.41, 9.46], [10.79, 4.99, 1.76], [4.07, 9.05, 10.59], [5.76, 7.41, 1.53], [5.54, 4.9, 2.13], [7.56, 1.52, 5.54], [2.18, 10.82, 6.47], [2.88, 8.39, 2.03], [6.89, 5.55, 10.43], [8.59, 3.15, 0.57], [6.13, 4.37, 7.86], [10.91, 0.98, 10.95], [0.43, 5.44, 7.68], [7.23, 4.36, 4.83], [1.23, 4.41, 10.5], [1.48, 7.91, 10.6], [6.85, 2.27, 2.89], [10.65, 4.17, 4.68]], "Ca": [[10.13, 0.7, 3.39], [8.53, 6.16, 2.83], [3.4, 5.79, 9.19], [2.25, 4.76, 2.62], [7.58, 10.14, 6.67], [4.6, 10.87, 4.23], [10.39, 9.18, 1.17]], "La": [[8.88, 6.49, 6.46], [4.63, 1.81, 6.73], [8.57, 2.4, 8.65], [6.3, 11.16, 0.43], [10.01, 6.32, 10.19], [10.98, 9.46, 8.1], [4.05, 8.44, 7.13], [0.87, 7.63, 4.49], [2.09, 0.04, 1.36], [4.71, 2.77, 10.37]], "O": [[0.12, 5.15, 3.41], [4.2, 1.28, 0.91], [8.45, 10.11, 0.34], [2.12, 5.79, 7.31], [7.69, 7.01, 9.95], [10.21, 6.59, 1.21], [0.07, 4.43, 9.12], [6.16, 2.7, 8.46], [6.22, 0.41, 5.79], [3.69, 1.44, 8.81], [5.69, 8.69, 4.58], [7.2, 8.0, 2.26], [6.71, 3.07, 5.83], [2.6, 3.92, 4.97], [5.54, 5.14, 9.42], [9.76, 2.29, 10.91], [10.96, 9.64, 3.59], [6.71, 4.1, 3.12], [2.4, 2.07, 2.93], [1.6, 10.96, 8.12], [0.75, 4.22, 0.86], [9.59, 9.02, 6.31], [11.0, 5.0, 6.18], [2.29, 1.03, 5.57], [10.74, 6.9, 7.99], [0.01, 2.53, 4.46], [3.0, 8.1, 9.56], [8.94, 4.6, 4.7], [4.33, 8.24, 0.92], [3.93, 10.52, 6.52], [7.81, 4.86, 7.71], [9.69, 7.35, 4.3], [6.19, 5.84, 0.76], [6.31, 8.2, 7.55], [2.99, 9.84, 2.97], [5.74, 9.13, 10.14], [8.4, 9.44, 8.81], [4.22, 3.91, 1.71], [10.27, 11.29, 9.63], [2.26, 7.0, 2.85], [9.31, 4.09, 1.84], [8.13, 1.68, 3.89], [1.55, 9.18, 6.15], [5.24, 1.83, 3.47], [3.34, 10.62, 10.58], [6.75, 6.03, 5.06], [8.7, 1.05, 6.77], [11.02, 0.22, 1.27], [1.71, 8.82, 0.78], [5.05, 6.42, 2.89], [6.05, 10.56, 2.54], [4.55, 4.43, 7.05], [1.42, 6.2, 10.49], [7.19, 2.19, 1.16], [7.48, 0.66, 9.8], [2.85, 3.93, 10.14], [8.23, 10.02, 4.21], [3.89, 6.65, 5.47], [11.15, 8.46, 10.25], [1.32, 1.16, 10.59], [8.04, 4.28, 10.61]]}}, "density": {"method": "The volume that VASP's r²SCAN+rVV10 gave after the learned potential's quench.", "known_error": "It was 4% from the measured density (root mean square) in 45 oxide glasses and dense films.", "g_per_cm3": 3.85}, "thermal_conductivity": {"method": "Calculated by the harmonic theory of Allen and Feldman, in r²SCAN+rVV10 without spin, by our plane-wave PAW DFT code. That relaxed the cell's atoms again at its volume, to 0.003 eV/Å, and found its force constants by perturbation theory, at 500 eV and Γ. They were interpolated to 4×4×4 wavevectors, with the long-ranged forces of the Born charges. A mode's diffusivity sums its couplings to the others by the heat flux, and we gave that sum's delta function a Gaussian's standard deviation of 1.1 meV, which is four spacings of the lower half of the modes. The modes have Bose–Einstein statistics, and the structure is frozen at every temperature. Anharmonicity, the long free paths of sound waves, any electrons' heat and a film's interfaces are left out.", "known_error": "It usually reads low, and it failed its check on films. For about 55 bulk oxide glasses at room temperature, it gave a median 0.8 of the measured value, and 0.65 to 1.1 for eight in ten. About a quarter of those were measured as diffusivities, which we multiplied by our own heat capacities. For 19 oxide and nitride films the median was 0.8 too, but that range was 0.5 to 1.6, and it predicted the changes between one laboratory's films no better than assuming none. In–Zn and In–Ga–Zn oxides read 0.45 to 0.75, and no oxide of Hf or Zr could be checked. Other temperatures are nearly unchecked, and the cold values can be much lower still, as Si₃N₄'s was at 100 K.", "cautions": ["Some of these results are doubtful; see the notes after them."], "at_300_k_w_per_m_k": 0.843, "along_x_y_and_z_at_300_k_w_per_m_k": [0.864, 0.793, 0.871], "by_temperature_w_per_m_k": {"100 K": 0.416, "150 K": 0.584, "200 K": 0.701, "250 K": 0.784, "300 K": 0.843, "400 K": 0.917, "500 K": 0.96, "600 K": 0.986}, "notes_on_the_results": {"cautions": ["In this cell, some interpolated modes away from Γ are imaginary, and are left out."]}}, "dielectric_response": {"method": "Perturbation theory in r²SCAN+rVV10 by our DFT code, on a shifted 2×2×2 mesh, with the ions' part from the harmonic modes at Γ. One soft mode can dominate that part in a cell.", "known_error": "These weren't themselves checked against measurements. In 356 oxide cells both constants were a median 2% above those of a method in VASP, whose static constant erred by about 25% against measured oxides. That one was 1.6 to 1.8 times too high for five of nine films with much La or Zr, and only 0.4 to 0.6 of the four highest measured constants, those of Nb₂O₅, SrTa₂O₆, LaLuO₃ and a bismuth borate.", "electronic_dielectric_constant": 3.1, "static_dielectric_constant": 14.4, "mean_born_charges_e": {"Al": 2.56, "Ca": 2.4, "La": 3.86, "O": -2.0}}, "run_times": ["r²SCAN+rVV10 relaxation, perturbation theory with a field and Allen–Feldman sums in our DFT code (104 atoms): 562 s on 16 vCPUs (AMD EPYC)."]}